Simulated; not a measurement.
{"formula": "V2Ni2Pd", "space_group": "P4/mbm", "property": "electric field gradients and quadrupole couplings", "method": {"name": "r²SCAN", "program": "our DFT code", "known_error": "In our tests on 74 crystals, none a known magnet or with a U, 83 quadrupole couplings lay typically 10% from the measured ones, but small ones can be far off, and in four salts with nearly degenerate d orbitals Fe's Mössbauer splittings were mostly 1.6 to 3 times too large."}, "notes": ["The gradients are for atoms at rest. Vzz is the tensor's principal value of largest size. A coupling is the size of eQVzz/h, for the isotope's tabulated quadrupole moment Q (Stone, IAEA, INDC(NDS)-0833, 2021).", "The gradient at Pd is what is left of large parts that cancel. In our repeats of gradients over 0.3 × 10²¹ V/m² that passed our other checks, our DFT code's and VASP's sizes differed by over a quarter at 3 of 36 sites of Pd and 12 of 55 of Pt.", "The gradient at Ni is less sure than the known error says. In our repeats of gradients over 0.3 × 10²¹ V/m² that passed our other checks, our DFT code's and VASP's sizes differed by over a quarter at 17 of 48 sites of Ni and 12 of 44 of Ir, against 4% of all others.", "The remaining notes are on the crystal's structure and ground state.", "A non-collinear magnetic order, of which none was calculated, may be lower.", "r²SCAN can give a metal moments that are too large, or that the real one lacks, and can choose the wrong order."], "caution": "Some of these results are doubtful; see the notes after them.", "structure": {"cell": {"a": 6.816, "c": 2.702}, "sites": [["V", "4g", 0.1708, 0.6708, 0], ["Ni", "4h", 0.3742, 0.8742, 0.5], ["Pd", "2b", 0, 0, 0.5]], "relaxed_in": "r²SCAN", "starting_structure": "a calculated one from the Alexandria database"}, "values": {"sites": {"V": {"Vzz_1e21_V_per_m2": 2.8, "asymmetry": 0.56, "Vzz_axis": "at right angles to c", "isotope": "51V", "quadrupole_coupling_size_MHz": 3.52, "highest_NQR_line_MHz": 0.73}, "Ni": {"Vzz_1e21_V_per_m2": 2.26, "asymmetry": 0.29, "isotope": "61Ni", "quadrupole_coupling_size_MHz": 8.85, "highest_NQR_line_MHz": 4.49}, "Pd": {"Vzz_1e21_V_per_m2": 0.64, "asymmetry": 0.0, "isotope": "105Pd", "quadrupole_coupling_size_MHz": 10.3, "highest_NQR_line_MHz": 3.08}}}, "ground_state": {"method": "r²SCAN", "program": "our DFT code", "energy_above_hull_meV_per_atom": 83, "magnetic_order": "antiferromagnetic", "kind_of_order_is_decided_in_this_method": false}, "notes_on_the_results": {"notes": ["By Löwdin's projections, V's d orbitals hold 3.96 electrons, and dxy + dx²−y² − (dxz + dyz)/2 − dz² is +0.13, with z along the axis of Vzz. These counts move charge from anions to cations, so they compare only between sites with like neighbours, and to about 0.03 electron. A positive imbalance makes Vzz more positive, but uneven p orbitals, which aren't counted, often outweigh it.", "At Ni and Pd, a coarser mesh of k-points may change the gradient by up to a quarter, or by 0.04 × 10²¹ V/m² where it is small.", "The gradients are those of the magnetic state, whose order, uneven filling of the orbitals or slight distortion can give a site a gradient or an asymmetry that the structure's symmetry forbids. Where it makes a site's atoms differ, the largest is given. Vzz runs from +2.04 to +2.26 at Ni and from +0.07 to +0.64 at Pd. An NQR line leaves out the hyperfine field of that order, which would split it.", "The remaining notes are on the crystal's structure and ground state.", "The magnetic order is undecided, since the lowest states are too close to rank with confidence.", "In its magnetic order, a distortion shifts atoms by up to 0.02 Å, which is averaged out in the structure that is given."]}, "run_times": {"this_property": ["Our DFT code, r²SCAN single point with electric field gradients, 2 runs (40 atoms, spin-polarised): 53 s (100 k-points) and 2.3 min (192 k-points) on 16 vCPUs.", "Our DFT code, r²SCAN single point (40 atoms, 192 k-points, spin-polarised): 77 s on 16 vCPUs (AMD EPYC).", "Together these used 71 vCPU-minutes."]}}